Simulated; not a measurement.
{"formula": "CsOsO3N", "space_group": "Pnma", "property": "Bader charges", "method": {"name": "r²SCAN, with Bader's analysis of the density", "program": "our DFT code", "known_error": "In our tests on over 100 crystals, our DFT code's and VASP's mean charges of an element differed by 0.01 e in the median, and by about 0.3 e at most, in perchlorates, where our DFT code's match a calculation with all the electrons."}, "notes": ["A Bader charge is not an oxidation state: in a salt it's usually smaller, and in an alloy it also counts how the atoms share the space.", "Our own script averages the atoms' charges, and gives any maximum of the density on a bond between two like atoms of a non-metal or metalloid to those atoms.", "The values leave out spin–orbit coupling.", "The remaining notes are on the crystal's structure and ground state.", "The gap in r²SCAN is typically 20 to 30% too narrow, by our tests."], "structure": {"cell": {"a": 8.431, "b": 7.274, "c": 8.076}, "sites": [["Cs", "4c", 0.1343, 0.25, 0.1568], ["Os", "4c", 0.1219, 0.25, 0.6601], ["O", "4c", 0.4655, 0.25, 0.9807], ["O", "8d", 0.12, 0.0537, 0.7837], ["N", "4c", 0.2918, 0.25, 0.5519]], "relaxed_in": "r²SCAN", "starting_structure": "a measured one from the Crystallography Open Database"}, "values": {"mean_charges_e": {"Cs": 0.93, "Os": 2.53, "O": -0.9, "N": -0.77}, "mean_basin_volumes_Å3": {"Cs": 35.0, "Os": 13.3, "O": 18.5, "N": 19.9}}, "ground_state": {"method": "r²SCAN", "program": "our DFT code", "energy_above_hull_meV_per_atom": 112, "magnetic_order": "none"}, "run_times": {"this_property": ["Our DFT code, r²SCAN single point with Bader charges (24 atoms, 96 k-points): 14 s on 16 vCPUs (AMD EPYC)."]}}